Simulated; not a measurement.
{"property": "capture of carriers at a defect's level", "host": "monoclinic HfO₂", "formula": "HfO2", "space_group": "P2_1/c", "defect": "S on a site of O next to an interstitial Li", "symbol": "S_O–Li_i", "level": "(0/-1)", "lies_on": "site 2 of O's 2 kinds (3 Hf at a mean 2.08 Å in the crystal)", "series": ["Capture at the levels of S_O–Li_i in monoclinic HfO₂", "Capture at the (0/-1) level of S_O in monoclinic HfO₂, alone and with a neighbouring defect", "Capture at the (0/-1) level of Li_i in monoclinic HfO₂, alone and with a neighbouring defect"], "method": "Every value is calculated by DFT, and not measured, in our plane-wave PAW DFT code. Each is under its method's name: the screened hybrid HSE06; DD-r²SCAN, which is r²SCAN with a share of 1/ε∞ = 0.22 of unscreened exact exchange; the middle-range hybrid HISS; or plain r²SCAN, whose gap is too narrow. The cell has 144 sites, on r²SCAN's lattice, with one mean-value k-point and smooth cutoffs centred on 510 eV (HSE06 and HISS) and 540 eV (DD-r²SCAN and r²SCAN). Each charge's start came from a search of many sites, shapes and spins in r²SCAN and HSE06, on an earlier build. HSE06 relaxed those starts. To find two states that a downhill path joins, one charge's structure is then given the other charge and relaxed. Each method relaxed both states at those spins, and followed each along the line through the minima, with closed shells kept unpolarised. Lower electronic states were searched for at both minima's structures, and not at the other points. The points take a looser SCF tolerance than the default, which moved a test's energy by under 0.2 meV. Where the carrier leaves its orbital on the defect, the difference of the two curves is extended as a straight line. Levels have Kumagai and Oba's correction (Phys. Rev. B 89, 195205), and count from that method's own band edges. The ions beyond the cell are added, as a second vibration that a point charge displaces, to the relaxation energies, Huang–Rhys factors, light, barriers and cross-sections. Cross-sections follow Alkauskas, Yan and Van de Walle (Phys. Rev. B 90, 075202), on each method's anharmonic curves. All take HSE06's electron–phonon coupling with the bands within 26 meV of the edge, uncorrected for the cell's charge, and a point charge's Sommerfeld factor at HSE06's harmonic mean mass. That analysis is by our own code. There is no spin–orbit coupling, dispersion term, vibrational entropy or narrowing of the gap by vibrations.", "lab_check": {"result": "This kind missed most of the marks that were set before it was compared with measurements. Only its levels passed. The figures are HSE06's, mostly for Si, Ge and GaN, and no gate oxide or silicon nitride was checked.", "levels": "Passed in HSE06 and DD-r²SCAN, and missed in the other two. 55 of 57 were found, and missed by 0.13 eV on average (10% of the gap), and by up to 0.67. DD-r²SCAN's missed by 0.13, HISS's by 0.18 and r²SCAN's by 0.28. Differences within a host missed by 0.14 eV, which is 90% of their mean size, though those over 0.2 eV had the right sign in 93% of pairs. The only three in oxides (Ga₂O₃ and ZnO) were all about 0.4 eV too shallow (34 to 71% of their depth). HSE06's gaps of GaN and AlN are 8% too narrow, and the other hybrids' 5 to 16% too wide. Oxides' gaps may be further off.", "relaxation_energies": "Missed. 20 were too large by 0.17 eV on average (53% of the measured mean), as an offset and not a factor, and the other hybrids' were larger still. In GaN about 0.07 eV of that comes from how the measured ones are defined. Changes within a host were good to 28%, and those over 0.1 eV had the right sign in 96% of pairs. Ten phonon energies were 37% too low, largely as they leave out the ions beyond the cell.", "light": "Missed. All 16 energies were too low, by 0.45 eV on average (17%; DD-r²SCAN's missed by 12% and HISS's by 11%) and by up to 1.3 in ZnO, though changes over 0.2 eV within a host all had the right sign. Ten widths in GaN were within 11% on average, but their order was unreliable.", "cross_sections": "Missed badly. 30 of 44 got a value. The 16 that release under three times their relaxation energy were off by a median factor of 10, and by up to 10⁵. The other 14 were off by a median factor of about 6,000, and by up to 10¹⁰ or more, nearly all too low, as were all 7 at attractive centres.", "barriers": "Missed. The cross-sections' own had a value for only 11, which missed by 0.02 eV on average, or as much as their size. Of the 16 classical barriers on the curves, 8 were under 0.1 eV, and the rest were 0.12 to 2.3 eV. So a high barrier or a small cross-section here doesn't show that the real capture is slow."}, "known_error": "A random sample, of 69 levels of 25 defects, was repeated in HSE06 in a cell about twice as large, at one k-point. In gaps over 2 eV the levels moved by 0.3% of the gap on average, the relaxation energies by 1.5% of their mean and the barriers by 5% of theirs. In narrower gaps those were 1.3%, 7% and 27%, the last mostly in a few cases. Cross-sections typically moved under twofold, but at worst by over 10⁵ (in Ge). By the later, fuller set of those repeats, about one in nine distances between the minima, and one in seven Huang–Rhys factors, moved by 10% or more. Searching 26 crossings in all coordinates changed their barriers by about 20% of their mean, and lowered 5 by over 0.1 eV. In a small cell, VASP's HSE06 repeated 172 sums of the two relaxation energies to 0.3% of their mean in the wider gaps, and to 0.5% in the narrower. In one more it ended in another electronic state, and was 55% higher. A barrier that rests on an extended curve is rough. Searching 61 defects again, with three times the random moves, found a lower state at 7 of their 183 stable charges (4%).", "definitions": "Q is the mass-weighted distance along the straight line from the higher charge's minimum (x = 0) to the lower's (x = 1). A charge's relaxation energy is its energy at the other's structure above its own minimum. Its phonon energy is from the cell's curvature along Q about that minimum, and its Huang–Rhys factor counts the phonons in its relaxation. A barrier on the curves is the least classical energy at which the two states meet, with the carrier at its band's edge. Tunnelling or a crossing off the line can make a real activation energy far lower, and a repulsive centre's field adds to it. Marcus's is (released − λ)²/4λ, for the mean relaxation energy λ, where the two are within twofold. A capture is inverted if it releases more than the final charge's relaxation energy. Light's energies are vertical ones, between the level and that band's edge. They're given where they lie in the gap and both charges keep the carrier on the defect, and don't show that it glows. A width is at half height, for a Gaussian. It takes one vibration along the line for all those in the cell, and so is narrower than they would give wherever soft and stiff ones both take part. A cross-section is for direct capture by many phonons alone, into one final structure, and is the coefficient over √(3kT/m), with the density-of-states mass. It leaves out capture through excited or hydrogen-like states, other vibrations, Auger capture and light, so a real one can be far larger. The carrier is taken to be in its band, though many oxides trap holes by themselves. A host's atom between the sites, with an empty site beside it, has sometimes just swung aside by about 1 Å, with its bonds whole. A small v is a vacancy.", "notes_with_values_in_HSE06_unless_they_name_another_method": ["In this host HSE06 traps a hole with no defect, about 0.11 eV from its band's edge. So a defect binds one only by as much as its level is deeper than that."], "band_gap_eV": {"HSE06": 5.72, "DD-r²SCAN": 6.58, "HISS": 6.58, "r²SCAN": 4.59}, "level_above_valence_band_eV": {"HSE06": 5.27, "DD-r²SCAN": 5.82, "HISS": 6.04, "r²SCAN": 4.46}, "distance_between_the_minima_u½Å": {"HSE06": 2.3, "DD-r²SCAN": 2.31, "HISS": 2.39, "r²SCAN": 2.16}, "longest_move_of_an_atom_Å": {"HSE06": 0.13, "DD-r²SCAN": 0.13, "HISS": 0.14, "r²SCAN": 0.13}, "part_of_each_relaxation_energy_from_ions_beyond_the_cell_eV": 0.28, "states": [{"charge": 0, "net_spin_μB": 1, "structure_in_HSE06": "One Li lies between the sites, with 4 O at 1.81 to 2.12 Å, 1 S at 2.34 Å and 4 Hf at 2.53 to 2.81 Å. One S lies 0.66 Å from a 3-fold site of O, with 1 Li at 2.34 Å, 3 Hf at 2.38 to 2.51 Å and 8 O at 2.67 to 3.04 Å. Those two atoms are 2.34 Å apart. Only an atom's twelve nearest neighbours are counted, and others may be as near as the last.", "relaxation_energy_eV": {"HSE06": 0.83, "DD-r²SCAN": 0.86, "HISS": 0.91, "r²SCAN": 0.72}, "phonon_energy_meV": {"HSE06": 28, "DD-r²SCAN": 29, "HISS": 29, "r²SCAN": 26}, "Huang_Rhys_factor": {"HSE06": 23.0, "DD-r²SCAN": 24.0, "HISS": 25.0, "r²SCAN": 20.0}}, {"charge": -1, "net_spin_μB": 0, "structure_in_HSE06": "One Li lies between the sites, with 4 O at 1.81 to 2.08 Å, 1 S at 2.37 Å and 5 Hf at 2.54 to 2.78 Å. One S lies 0.68 Å from a 3-fold site of O, with 1 Li at 2.37 Å, 3 Hf at 2.38 to 2.52 Å and 8 O at 2.68 to 3.03 Å. Those two atoms are 2.37 Å apart. Only an atom's twelve nearest neighbours are counted, and others may be as near as the last.", "relaxation_is_a_rough_one_from_an_extended_curve_in": "r²SCAN", "relaxation_energy_eV": {"HSE06": 0.69, "DD-r²SCAN": 0.73, "HISS": 0.77, "r²SCAN": 0.56}, "phonon_energy_meV": {"HSE06": 28, "DD-r²SCAN": 29, "HISS": 29, "r²SCAN": 26}, "Huang_Rhys_factor": {"HSE06": 18.0, "DD-r²SCAN": 19.0, "HISS": 20.0, "r²SCAN": 14.0}}], "electron_capture": {"reaction": "S_O–Li_i(0) + e⁻ → S_O–Li_i(-1)", "centre": "neutral", "energy_released_eV": {"HSE06": 0.45, "DD-r²SCAN": 0.76, "HISS": 0.54, "r²SCAN": 0.13}, "barrier_on_the_curves_eV": {"HSE06": 0.03, "DD-r²SCAN": 0.0, "HISS": 0.02}, "Marcus's_barrier_eV": {"HSE06": 0.03, "DD-r²SCAN": 0.0, "HISS": 0.03, "r²SCAN": 0.1}, "absorbed_light_that_frees_the_carrier_eV": {"HSE06": 1.28, "DD-r²SCAN": 1.62, "HISS": 1.45, "r²SCAN": 0.85}, "doubts_on_the_cross_section": "A value over 2.7e-14 cm² passes what s-wave scattering allows at 300 K, so it only shows that the capture is very fast.", "direct_multiphonon_cross_section_at_300_K_cm²": {"HSE06": 1.9e-14, "DD-r²SCAN": 5e-14, "HISS": 2.3e-14, "r²SCAN": 1.1e-15}, "its_range_among_the_hybrids_in_decades": 0.4, "in_HSE06": {"coupling_eV_per_u½Å": 0.052, "coupling_taken_at": "S_O–Li_i(-1)", "Sommerfeld_factor_at_300_K": 1.0, "coefficient_at_300_K_cm³_per_s": 1.8e-07, "cross_section_cm²": {"150 K": 2.8e-14, "450 K": 1.6e-14}, "its_activation_energy_near_300_K_eV": -0.01}}, "hole_capture": {"reaction": "S_O–Li_i(-1) + h⁺ → S_O–Li_i(0)", "centre": "attractive", "energy_released_eV": {"HSE06": 5.27, "DD-r²SCAN": 5.82, "HISS": 6.04, "r²SCAN": 4.46}, "barrier_on_the_curves_eV": {"HSE06": "over 2.5", "DD-r²SCAN": "over 2.5", "HISS": "over 2.5", "r²SCAN": "over 2.5"}, "Marcus's_barrier_eV": {"HSE06": "over 2.5", "DD-r²SCAN": "over 2.5", "HISS": "over 2.5", "r²SCAN": "over 2.5"}, "emitted_light_eV": {"HSE06": 4.44, "DD-r²SCAN": 4.96, "HISS": 5.13, "r²SCAN": 3.73}, "its_width_at_0_K_eV": {"HSE06": 0.48, "DD-r²SCAN": 0.49, "HISS": 0.5, "r²SCAN": 0.46}, "absorbed_light_that_frees_the_carrier_eV": {"DD-r²SCAN": 6.56}, "doubts_on_the_cross_section": "In HSE06 the capture releases over three times its relaxation energy, where one vibration gives far too little, and other routes usually take over. An attractive centre often captures much faster through its hydrogen-like states.", "direct_multiphonon_cross_section_at_300_K_cm²": {"HSE06": "under 1e-24", "DD-r²SCAN": "under 1e-24", "HISS": "under 1e-24", "r²SCAN": "under 1e-24"}, "in_HSE06": {"coupling_eV_per_u½Å": 0.0082, "coupling_taken_at": "S_O–Li_i(0)", "Sommerfeld_factor_at_300_K": 15.0}}, "agreement_between_methods": {"the_level_lies": {"in the gap's upper half": "HSE06, DD-r²SCAN, HISS and r²SCAN"}, "the_lower_barrier_on_the_curves_is": {"the electron's": "HSE06, DD-r²SCAN, HISS and r²SCAN"}, "the_electron's_capture_is": {"not inverted": "HSE06, HISS and r²SCAN", "inverted": "DD-r²SCAN"}, "the_hole's_capture_is": {"inverted": "HSE06, DD-r²SCAN, HISS and r²SCAN"}, "range_of_λ_among_the_hybrids_as_percent_of_its_mean": 10}, "atoms_in_HSE06": {"orbital_that_takes_the_carrier": "By Löwdin's projections at x = 0.5 and one k-point, which can make like atoms differ, it has 25% on Hf7 (mostly d), 23% on Hf2 (mostly d) and 16% on Hf6 (mostly d), and 5% on the half of the atoms that is furthest from the defect.", "bonds_and_near_distances_that_change_most_Å_from_0_to_-1": ["Hf2–Hf7 3.27 → 3.14", "Hf7–Li1 2.882 → 2.777", "Hf6–Li1 2.810 → 2.723", "O3–Li1 1.980 → 2.055", "Hf2–O7 2.206 → 2.275", "Hf7–O9 2.178 → 2.247", "Hf8–O8 2.109 → 2.042"], "columns": "atom | place at x = 0, in Å from the defect's middle | move to x = 1, in Å | moments at x = 0 and 1, in μB | Bader charges likewise", "nearest_atoms": ["Li1 | 0.52 0.00 1.05 | 0.00 -0.04 0.05 | 0.05 0.00 | 0.85 0.84", "S1 | -0.52 0.00 -1.05 | 0.00 -0.01 0.02 | 0.02 0.00 | -1.22 -1.22", "O1 | -0.25 -1.31 2.03 | -0.05 -0.01 0.04 | 0.03 0.00 | -1.43 -1.41", "O2 | -0.78 1.39 1.27 | -0.01 0.01 0.00 | 0.01 0.00 | -1.40 -1.41", "O3 | 2.11 0.78 0.15 | 0.00 0.08 -0.01 | 0.03 0.00 | -1.46 -1.45", "O4 | 1.58 0.84 2.69 | -0.04 0.00 0.00 | 0.00 0.00 | -1.44 -1.44", "Hf1 | -1.60 2.10 -0.73 | 0.00 -0.01 0.00 | 0.00 0.00 | 2.67 2.67", "Hf2 | 1.70 -0.85 -1.25 | 0.02 0.00 0.08 | 0.21 0.00 | 2.49 2.32", "Hf3 | -1.02 -0.34 -3.49 | 0.01 -0.01 0.01 | 0.01 0.00 | 2.70 2.69", "Hf4 | 0.99 2.46 1.38 | 0.01 -0.01 -0.01 | 0.01 0.00 | 2.73 2.73", "Hf5 | -2.00 -0.24 1.80 | 0.00 0.00 0.01 | 0.01 0.00 | 2.75 2.73", "O5 | -2.60 0.89 -2.48 | 0.00 0.00 0.00 | 0.00 0.00 | -1.41 -1.41", "O6 | 0.48 -2.48 -0.69 | 0.02 -0.03 -0.03 | 0.02 0.00 | -1.37 -1.36", "Hf6 | 3.23 -0.30 1.77 | -0.07 -0.03 -0.03 | 0.11 0.00 | 2.70 2.55", "O7 | 0.77 -1.33 -3.19 | 0.00 0.00 0.01 | 0.00 0.00 | -1.36 -1.36", "Hf7 | 1.04 -2.83 1.27 | 0.03 0.07 -0.03 | 0.23 0.00 | 2.58 2.27", "O8 | 2.83 -1.83 0.31 | 0.13 -0.03 -0.03 | 0.06 0.00 | -1.46 -1.42", "O9 | 1.66 -4.30 2.75 | 0.01 0.00 0.01 | 0.01 0.00 | -1.41 -1.41", "Hf8 | 3.70 -3.36 -0.85 | 0.00 -0.01 -0.02 | 0.03 0.00 | 2.75 2.73"]}, "curves_in_HSE06": {"columns": "x | Q in u½Å | the cell's energy in eV above its own minimum, of S_O–Li_i(0) | of S_O–Li_i(-1). Brackets mark a point that the curve leaves out, as one charge's electrons are changing their state there or before it, and a dash one that wasn't obtained.", "points": ["-3.44 | -7.93 | 4.040 | –", "-1.21 | -2.78 | 0.417 | (0.964)", "-0.52 | -1.20 | 0.119 | (0.745)", "0.00 | 0.00 | 0.000 | 0.410", "0.25 | 0.58 | 0.032 | 0.248", "0.50 | 1.15 | 0.130 | 0.116", "0.75 | 1.73 | 0.300 | 0.030", "1.00 | 2.30 | 0.546 | 0.000", "1.54 | 3.55 | 1.349 | 0.158", "2.05 | 4.71 | 2.439 | 0.616", "2.55 | 5.88 | 3.879 | 1.412", "3.07 | 7.08 | 5.730 | 2.610"]}, "host_crystal": {"primitive_cell_Å": ["5.1136 0.0000 -0.0068", "0.0000 5.1816 0.0000", "-0.8647 0.0000 5.2237"], "supercell_matrix": [[-1, 2, -1], [1, 2, 1], [2, -1, -1]], "nearest_image_Å": 12.4, "means_over_directions_in_r²SCAN": {"optical_permittivity": 4.55, "static_permittivity": 17.6, "mean_longitudinal_optical_phonon_meV": 83}, "masses_of_one_band_and_valley_in_HSE06": {"electron": {"density_of_states": 1.6, "harmonic_mean": 1.3}, "hole": {"density_of_states": 3.1, "harmonic_mean": 2.7}}}, "run_times": ["HSE06 relaxation and search for lower electronic states in our DFT code, 3 runs (145 atoms): 41 to 50 s each on one H100.", "HSE06 in our DFT code: both charges' relaxations, the points of both curves, and the searches for lower electronic states (145 atoms): 343 s on one H100.", "HSE06 relaxation of the perfect supercell, and band edges in the primitive cell, in our DFT code (144 atoms): 19 s on one H200.", "HSE06 electron–phonon couplings with the band edges in our DFT code (145 atoms): 158 s on one H100.", "DD-r²SCAN in our DFT code: both charges' relaxations, the points of both curves, and the searches for lower electronic states (145 atoms): 343 s on one H100.", "DD-r²SCAN relaxation of the perfect supercell, and band edges in the primitive cell, in our DFT code (144 atoms): 17 s on one H200.", "HISS in our DFT code: both charges' relaxations, the points of both curves, and the searches for lower electronic states (145 atoms): 299 s on one H100.", "HISS relaxation of the perfect supercell, and band edges in the primitive cell, in our DFT code (144 atoms): 49 s on one H200.", "r²SCAN in our DFT code: both charges' relaxations, the points of both curves, and the searches for lower electronic states (145 atoms): 1,758 s on 32 vCPUs (AMD EPYC 9755).", "r²SCAN relaxation of the perfect supercell, and band edges in the primitive cell, in our DFT code (144 atoms): 20 s on 32 vCPUs (AMD EPYC)."]}